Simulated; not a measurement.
{"property": "capture of carriers at a defect's level", "host": "silicon", "formula": "Si", "space_group": "Fd-3m", "defect": "a vacancy of Si next to an interstitial H", "symbol": "v_Si–H_i", "level": "(+1/0)", "series": ["Capture at the levels of v_Si–H_i in silicon", "Capture at the (+1/0) level of v_Si in silicon, alone and with a neighbouring defect", "Capture at the (+1/0) level of H_i in silicon, alone and with a neighbouring defect"], "method": "Every value is calculated by DFT, and not measured, in our plane-wave PAW DFT code. Each is under its method's name: the screened hybrid HSE06; DD-r²SCAN, which is r²SCAN with a share of 1/ε∞ = 0.089 of unscreened exact exchange; the middle-range hybrid HISS; or plain r²SCAN, whose gap is too narrow. The cell has 216 sites, on r²SCAN's lattice, with a shifted 2×2×2 k-mesh and smooth cutoffs centred on 480 eV (HSE06 and HISS) and 510 eV (DD-r²SCAN and r²SCAN). Each charge's start came from a search of many sites, shapes and spins in r²SCAN and HSE06, on an earlier build. HSE06 relaxed those starts. To find two states that a downhill path joins, one charge's structure is then given the other charge and relaxed. Each method relaxed both states at those spins, and followed each along the line through the minima, with closed shells kept unpolarised. Lower electronic states were searched for at both minima's structures, and not at the other points. The points take a looser SCF tolerance than the default, which moved a test's energy by under 0.2 meV. Where the carrier leaves its orbital on the defect, the difference of the two curves is extended as a straight line. Levels have Kumagai and Oba's correction (Phys. Rev. B 89, 195205), and count from that method's own band edges. Cross-sections follow Alkauskas, Yan and Van de Walle (Phys. Rev. B 90, 075202), on each method's anharmonic curves. All take HSE06's electron–phonon coupling with the bands within 26 meV of the edge, uncorrected for the cell's charge, and a point charge's Sommerfeld factor at HSE06's harmonic mean mass. That analysis is by our own code. There is no spin–orbit coupling, dispersion term, vibrational entropy or narrowing of the gap by vibrations.", "lab_check": {"result": "This kind missed most of the marks that were set before it was compared with measurements. Only its levels passed. The figures are HSE06's, mostly for Si, Ge and GaN, and no gate oxide or silicon nitride was checked.", "levels": "Passed in HSE06 and DD-r²SCAN, and missed in the other two. 55 of 57 were found, and missed by 0.13 eV on average (10% of the gap), and by up to 0.67. DD-r²SCAN's missed by 0.13, HISS's by 0.18 and r²SCAN's by 0.28. Differences within a host missed by 0.14 eV, which is 90% of their mean size, though those over 0.2 eV had the right sign in 93% of pairs. The only three in oxides (Ga₂O₃ and ZnO) were all about 0.4 eV too shallow (34 to 71% of their depth). HSE06's gaps of GaN and AlN are 8% too narrow, and the other hybrids' 5 to 16% too wide. Oxides' gaps may be further off.", "relaxation_energies": "Missed. 20 were too large by 0.17 eV on average (53% of the measured mean), as an offset and not a factor, and the other hybrids' were larger still. In GaN about 0.07 eV of that comes from how the measured ones are defined. Changes within a host were good to 28%, and those over 0.1 eV had the right sign in 96% of pairs. Ten phonon energies were 37% too low, largely as they leave out the ions beyond the cell.", "light": "Missed. All 16 energies were too low, by 0.45 eV on average (17%; DD-r²SCAN's missed by 12% and HISS's by 11%) and by up to 1.3 in ZnO, though changes over 0.2 eV within a host all had the right sign. Ten widths in GaN were within 11% on average, but their order was unreliable.", "cross_sections": "Missed badly. 30 of 44 got a value. The 16 that release under three times their relaxation energy were off by a median factor of 10, and by up to 10⁵. The other 14 were off by a median factor of about 6,000, and by up to 10¹⁰ or more, nearly all too low, as were all 7 at attractive centres.", "barriers": "Missed. The cross-sections' own had a value for only 11, which missed by 0.02 eV on average, or as much as their size. Of the 16 classical barriers on the curves, 8 were under 0.1 eV, and the rest were 0.12 to 2.3 eV. So a high barrier or a small cross-section here doesn't show that the real capture is slow."}, "known_error": "A random sample, of 69 levels of 25 defects, was repeated in HSE06 in a cell about twice as large, at one k-point. In gaps over 2 eV the levels moved by 0.3% of the gap on average, the relaxation energies by 1.5% of their mean and the barriers by 5% of theirs. In narrower gaps those were 1.3%, 7% and 27%, the last mostly in a few cases. Cross-sections typically moved under twofold, but at worst by over 10⁵ (in Ge). By the later, fuller set of those repeats, about one in nine distances between the minima, and one in seven Huang–Rhys factors, moved by 10% or more. Searching 26 crossings in all coordinates changed their barriers by about 20% of their mean, and lowered 5 by over 0.1 eV. In a small cell, VASP's HSE06 repeated 172 sums of the two relaxation energies to 0.3% of their mean in the wider gaps, and to 0.5% in the narrower. In one more it ended in another electronic state, and was 55% higher. A barrier that rests on an extended curve is rough. Searching 61 defects again, with three times the random moves, found a lower state at 7 of their 183 stable charges (4%).", "definitions": "Q is the mass-weighted distance along the straight line from the higher charge's minimum (x = 0) to the lower's (x = 1). A charge's relaxation energy is its energy at the other's structure above its own minimum. Its phonon energy is from the cell's curvature along Q about that minimum, and its Huang–Rhys factor counts the phonons in its relaxation. A barrier on the curves is the least classical energy at which the two states meet, with the carrier at its band's edge. Tunnelling or a crossing off the line can make a real activation energy far lower, and a repulsive centre's field adds to it. Marcus's is (released − λ)²/4λ, for the mean relaxation energy λ, where the two are within twofold. A capture is inverted if it releases more than the final charge's relaxation energy. Light's energies are vertical ones, between the level and that band's edge. They're given where they lie in the gap and both charges keep the carrier on the defect, and don't show that it glows. A width is at half height, for a Gaussian. It takes one vibration along the line for all those in the cell, and so is narrower than they would give wherever soft and stiff ones both take part. A cross-section is for direct capture by many phonons alone, into one final structure, and is the coefficient over √(3kT/m), with the density-of-states mass. It leaves out capture through excited or hydrogen-like states, other vibrations, Auger capture and light, so a real one can be far larger. The carrier is taken to be in its band, though many oxides trap holes by themselves. A host's atom between the sites, with an empty site beside it, has sometimes just swung aside by about 1 Å, with its bonds whole. A small v is a vacancy.", "notes_with_values_in_HSE06_unless_they_name_another_method": ["Some of these results are doubtful; see the notes after them."], "band_gap_eV": {"HSE06": 1.14, "DD-r²SCAN": 1.15, "HISS": 1.42, "r²SCAN": 0.77}, "level_above_valence_band_eV": {"HSE06": 0.19, "DD-r²SCAN": 0.17, "HISS": 0.31, "r²SCAN": 0.05}, "distance_between_the_minima_u½Å": {"HSE06": 1.87, "DD-r²SCAN": 3.66, "HISS": 4.08, "r²SCAN": 3.41}, "longest_move_of_an_atom_Å": {"HSE06": 0.21, "DD-r²SCAN": 0.35, "HISS": 0.41, "r²SCAN": 0.32}, "states": [{"charge": 1, "net_spin_μB": 0, "structure_in_HSE06": "One H lies between the sites, with 1 Si at 1.48 Å. A 4-fold site of Si is empty, 1.06 Å from the H.", "relaxation_energy_eV": {"HSE06": 0.15, "DD-r²SCAN": 0.14, "HISS": 0.19, "r²SCAN": 0.12}, "phonon_energy_meV": {"HSE06": 19, "DD-r²SCAN": 13, "HISS": 14, "r²SCAN": 12}, "Huang_Rhys_factor": {"HSE06": 7.6, "DD-r²SCAN": 11.0, "HISS": 14.0, "r²SCAN": 9.8}}, {"charge": 0, "net_spin_μB": 1, "structure_in_HSE06": "One H lies between the sites, with 1 Si at 1.49 Å. A 4-fold site of Si is empty, 1.06 Å from the H.", "relaxation_energy_eV": {"HSE06": 0.16, "r²SCAN": 0.13}, "phonon_energy_meV": {"HSE06": 21, "DD-r²SCAN": 13, "HISS": 14, "r²SCAN": 12}, "Huang_Rhys_factor": {"HSE06": 7.7, "DD-r²SCAN": 8.4, "HISS": 3.6, "r²SCAN": 11.0}}], "electron_capture": {"reaction": "v_Si–H_i(+1) + e⁻ → v_Si–H_i(0)", "centre": "attractive", "energy_released_eV": {"HSE06": 0.95, "DD-r²SCAN": 0.98, "HISS": 1.12, "r²SCAN": 0.72}, "barrier_rests_on_an_extended_curve_in": "DD-r²SCAN, HISS and r²SCAN", "barrier_on_the_curves_eV": {"HSE06": "not found, as the level stops moving", "DD-r²SCAN": 1.42, "HISS": 1.37, "r²SCAN": 0.93}, "Marcus's_barrier_eV": {"HSE06": 1.05, "DD-r²SCAN": 1.44, "r²SCAN": 0.73}, "emitted_light_eV": {"HSE06": 0.79, "DD-r²SCAN": 0.87, "HISS": 1.07, "r²SCAN": 0.6}, "its_width_at_0_K_eV": {"HSE06": 0.12}, "absorbed_light_that_frees_the_carrier_eV": {"HSE06": 1.1, "DD-r²SCAN": 1.12, "HISS": 1.31}, "no_cross_section": "The curves give none."}, "hole_capture": {"reaction": "v_Si–H_i(0) + h⁺ → v_Si–H_i(+1)", "centre": "neutral", "energy_released_eV": {"HSE06": 0.19, "DD-r²SCAN": 0.17, "HISS": 0.31, "r²SCAN": 0.05}, "barrier_rests_on_an_extended_curve_in": "HSE06", "barrier_on_the_curves_eV": {"HSE06": 0.0, "DD-r²SCAN": 0.0, "HISS": 0.21, "r²SCAN": 0.02}, "Marcus's_barrier_eV": {"HSE06": 0.0, "DD-r²SCAN": 0.0, "r²SCAN": 0.01}, "emitted_light_eV": {"HISS": 0.11}, "its_width_at_0_K_eV": {"HISS": 0.07}, "absorbed_light_that_frees_the_carrier_eV": {"HSE06": 0.35, "DD-r²SCAN": 0.28, "HISS": 0.36, "r²SCAN": 0.18}, "direct_multiphonon_cross_section_at_300_K_cm²": {"HSE06": 2.7e-14}, "in_HSE06": {"coupling_eV_per_u½Å": 0.023, "coupling_taken_at": "v_Si–H_i(+1)", "Sommerfeld_factor_at_300_K": 1.0, "coefficient_at_300_K_cm³_per_s": 4.2e-07, "cross_section_cm²": {"150 K": 4.3e-14, "450 K": 1.9e-14}, "its_activation_energy_near_300_K_eV": -0.02}}, "agreement_between_methods": {"the_level_lies": {"in the gap's lower half": "HSE06, DD-r²SCAN, HISS and r²SCAN"}, "the_lower_barrier_on_the_curves_is": {"the hole's": "DD-r²SCAN, HISS and r²SCAN"}, "the_electron's_capture_is": {"inverted": "HSE06, DD-r²SCAN, HISS and r²SCAN"}, "the_hole's_capture_is": {"inverted": "HSE06, DD-r²SCAN and HISS", "not inverted": "r²SCAN"}, "range_of_λ_among_the_hybrids_as_percent_of_its_mean": 23}, "atoms_in_HSE06": {"orbital_that_takes_the_carrier": "By Löwdin's projections at x = 0.5 and one k-point, which can make like atoms differ, it has 49% on Si4 (mostly p), and 11% on the half of the atoms that is furthest from the defect.", "bonds_and_near_distances_that_change_most_Å_from_+1_to_0": ["Si3–Si2 3.214 → 2.962", "Si3–Si4 3.932 → 3.724", "Si4–Si2 3.931 → 3.724", "Si6–Si3 2.450 → 2.497", "Si5–Si2 2.450 → 2.497", "Si11–Si7 2.393 → 2.361", "Si12–Si8 2.393 → 2.361", "Si13–Si9 2.382 → 2.357", "Si10–Si5 2.421 → 2.437"], "shortest_distances_between_a_vacancy's_neighbours_Å": ["Si–Si 3.21 → 2.96 (3.85 in the perfect crystal)", "Si–Si 3.93 → 3.72 (3.85 in the perfect crystal)", "Si–Si 3.93 → 3.72 (3.85 in the perfect crystal)", "Si–Si 3.93 → 3.87 (3.85 in the perfect crystal)", "Si–Si 3.93 → 3.87 (3.85 in the perfect crystal)", "Si–Si 4.23 → 4.05 (3.85 in the perfect crystal)"], "columns": "atom | place at x = 0, in Å from the defect's middle | move to x = 1, in Å | moments at x = 0 and 1, in μB", "nearest_atoms": ["H1 | -0.28 -0.28 0.36 | 0.00 0.00 0.00 | 0.00 0.02", "Si1 | -1.17 -1.17 1.14 | 0.00 0.00 -0.01 | 0.00 0.01", "Si2 | -0.81 1.46 -1.76 | 0.07 -0.11 -0.01 | 0.00 0.03", "Si3 | 1.46 -0.81 -1.76 | -0.11 0.07 -0.01 | 0.00 0.03", "Si4 | 1.82 1.82 1.14 | -0.13 -0.13 -0.11 | 0.00 0.47", "Si5 | -2.29 2.85 -0.38 | 0.05 -0.05 -0.01 | 0.00 0.00", "Si6 | 2.85 -2.29 -0.38 | -0.05 0.05 -0.01 | 0.00 0.00", "Si7 | 3.00 0.23 2.37 | -0.01 0.06 0.00 | 0.00 0.04", "Si8 | 0.23 3.00 2.37 | 0.06 -0.01 0.00 | 0.00 0.04", "Si9 | 3.03 3.03 -0.43 | -0.02 -0.02 0.06 | 0.00 0.04", "Si10 | -3.72 4.28 -1.71 | 0.03 -0.03 0.01 | 0.00 0.00", "Si11 | 4.36 1.66 3.73 | 0.00 -0.01 0.01 | 0.00 0.04", "Si12 | 1.66 4.36 3.73 | -0.01 0.00 0.01 | 0.00 0.04", "Si13 | 4.38 4.38 1.01 | 0.00 0.00 -0.01 | 0.00 0.04"]}, "curves_in_HSE06": {"columns": "x | Q in u½Å | the cell's energy in eV above its own minimum, of v_Si–H_i(+1) | of v_Si–H_i(0). Brackets mark a point that the curve leaves out, as one charge's electrons are changing their state there or before it, and a dash one that wasn't obtained.", "points": ["-3.76 | -7.05 | 2.582 | –", "-2.81 | -5.26 | 1.408 | –", "-1.90 | -3.55 | 0.619 | (0.968)", "-0.96 | -1.80 | 0.152 | (0.540)", "0.00 | 0.00 | 0.000 | 0.161", "0.25 | 0.47 | 0.009 | 0.093", "0.50 | 0.94 | 0.037 | 0.043", "0.75 | 1.41 | 0.083 | 0.011", "1.00 | 1.87 | 0.146 | 0.000", "1.90 | 3.56 | (0.512) | 0.160", "2.71 | 5.08 | (1.048) | 0.633", "3.46 | 6.49 | (1.819) | 1.443", "4.18 | 7.82 | (3.010) | 2.657"]}, "host_crystal": {"primitive_cell_Å": ["0.0000 2.7221 -2.7221", "-2.7221 -2.7221 0.0000", "0.0000 2.7221 2.7221"], "supercell_matrix": [[-3, -6, -3], [-3, 0, 3], [-3, 0, -3]], "nearest_image_Å": 16.3, "means_over_directions_in_HSE06": {"optical_permittivity": 11.22, "static_permittivity": 11.2}, "masses_of_one_band_and_valley_in_HSE06": {"electron": {"density_of_states": 0.32, "harmonic_mean": 0.26}, "hole": {"density_of_states": 0.57, "harmonic_mean": 0.22}}}, "notes_on_the_results": {"notes_with_values_in_HSE06_unless_they_name_another_method": ["In HSE06 the level stops moving along the line before it reaches the conduction band. An excited state, which an extended curve may follow, or other motions could still take it there, so this doesn't show that electrons are captured slowly.", "In DD-r²SCAN, HISS and r²SCAN an atom ended over 0.25 Å from its start, so the values are for another structure than HSE06's.", "In DD-r²SCAN, HISS and r²SCAN the carrier changes its orbital on the defect between the minima. The curves keep to one orbital, so barriers beyond that change are less sure."]}, "run_times": ["HSE06 relaxation and search for lower electronic states in our DFT code, 3 runs (216 atoms): 40 to 50 s each on one H200.", "HSE06 in our DFT code: both charges' relaxations, the points of both curves, and the searches for lower electronic states (216 atoms): 431 s on one H200.", "HSE06 relaxation of the perfect supercell, and band edges in the primitive cell, in our DFT code (216 atoms): 28 s on one H200.", "HSE06 electron–phonon couplings with the band edges in our DFT code (216 atoms): 455 s on one H200.", "DD-r²SCAN in our DFT code: both charges' relaxations, the points of both curves, and the searches for lower electronic states (216 atoms): 745 s on one H200.", "DD-r²SCAN relaxation of the perfect supercell, and band edges in the primitive cell, in our DFT code (216 atoms): 21 s on one H200.", "HISS in our DFT code: both charges' relaxations, the points of both curves, and the searches for lower electronic states (216 atoms): 1,074 s on one H200.", "HISS relaxation of the perfect supercell, and band edges in the primitive cell, in our DFT code (216 atoms): 29 s on one H200.", "r²SCAN in our DFT code: both charges' relaxations, the points of both curves, and the searches for lower electronic states (216 atoms): 3,372 s on 32 vCPUs (AMD EPYC).", "r²SCAN relaxation of the perfect supercell, and band edges in the primitive cell, in our DFT code (216 atoms): 48 s on 32 vCPUs (AMD EPYC)."]}